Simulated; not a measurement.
{"material": "amorphous Si₅₄Al₂₅B₁₄Ti₇ oxide", "family": "silicate glasses and oxynitrides", "design": {"base": "Si", "second": "B", "second_percent": 14, "third": "Al", "third_percent": 25, "fourth": "Ti", "fourth_percent": 7, "nitrogen": 0}, "nominal_atomic_percent": {"Al": 8.91, "B": 4.99, "O": 64.35, "Si": 19.25, "Ti": 2.5}, "method": "One cell of this glass, which learned potentials quenched from the melt and DFT then relaxed. One cell's values scatter about the glass's. Springs kept the hot anions from pairing. So fast a quench leaves more disorder than a real glass has, and the composition may really crystallise or unmix. VASP then calculated the cells in r²SCAN+rVV10 at one k-point, without spin. A cell counts as relaxed if no force is over 0.15 eV/Å. A learned potential proposes how the ions follow a strain or a field, and directions in which it slides are pinned. That can leave one cell's modulus a fifth too high. The moduli are Voigt's averages, an upper bound. Neighbours are counted within 1.32 times the cation's usual distance to its three nearest anions, and their means are over the cations. The mean bond length averages each kind of bond's median. The formation energy is from the elements' crystals and molecules, whose runs had their own cutoff and k-meshes, with no correction. The electrons' responses are plain r²SCAN's. The spectrum is of independent electrons on a finer mesh, with the empty bands raised by HSE06's shift. Tauc's line is fitted where α is 30,000 to 100,000 per cm, and no gap is given where it ends well below the cells' lowest transitions. The index is at 633 nm, from ε∞ in a finite field, with that spectrum's dispersion.", "check_against_measurements": {"summary": "Against measurements on dense films and bulk glasses of oxides and oxynitrides, this method's mean error, and its root-mean-square error in a change, were: density 1% low and 5% (45 cases); Young's modulus 18% low and 21% (29 cases); index 1% high and 3% (34 cases); dielectric constant κ 3% low and 37% (76 cases); Tauc gap 13% low and 23% (31 cases, and 1 with no value). Over amorphous materials of all sorts, they were 1% high and 2% for 50 bond lengths, and 1% high and 13% for 53 coordination numbers. No formation energy or thermal conductivity was compared.", "properties": {"density": {"bar": "met", "least_change_taken_as_resolved": "12%"}, "Young's modulus": {"bar": "missed, with an error in a change of 21% (23% among films), against a bar of 11% and 64% for predicting no change", "least_change_taken_as_resolved": "26%"}, "refractive index": {"bar": "missed, with an error in a change of 4.1% among films, against a bar of 3.5% and 19% for predicting no change", "least_change_taken_as_resolved": "7%"}, "dielectric constant κ": {"bar": "missed, with an error in a change of 37% (45% among films), against a bar of 15% and 90% for predicting no change", "least_change_taken_as_resolved": "57%"}, "Tauc gap": {"bar": "missed, with an error in a change of 23%, against a bar of 9% and 39% for predicting no change", "least_change_taken_as_resolved": "26%"}, "mean bond length": {"bar": "missed, with an error in a change of 2.7% among films, against a bar of 2% and 22% for predicting no change", "least_change_taken_as_resolved": "4%"}, "mean coordination number": {"bar": "missed, with an error in a change of 13% (15% among films), against a bar of 10% and 69% for predicting no change", "least_change_taken_as_resolved": "17%"}}}, "atoms_in_the_cell": {"Al": 9, "B": 5, "O": 65, "Si": 19, "Ti": 3}, "density_g_per_cm3": 2.489, "youngs_modulus_gpa": 65.772, "mean_coordination": 4.0, "mean_bond_length_angstrom": 1.658, "formation_energy_ev_per_atom": -2.962, "static_dielectric_constant": 5.79, "refractive_index": 1.577, "tauc_gap_ev": 4.937, "bulk_modulus_gpa": 47.719, "shear_modulus_gpa": 25.889, "electronic_dielectric_constant": 2.445, "hse06_gap_between_levels_at_gamma_ev": 4.123, "failures": [], "structure_from_the_learned_potential": {"cubic_cell_side_angstrom": 11.043, "positions_angstrom": {"Al": [[4.234, 5.756, 1.614], [6.682, 3.206, 5.687], [3.064, 5.374, 6.622], [6.966, 7.751, 1.467], [8.791, 0.449, 5.289], [2.002, 5.072, 3.924], [5.809, 3.46, 2.967], [0.871, 5.635, 1.57], [3.613, 10.129, 2.154]], "B": [[3.869, 2.749, 4.395], [3.998, 7.935, 0.488], [0.048, 3.035, 3.029], [6.608, 10.174, 6.287], [1.217, 7.433, 7.462]], "O": [[7.609, 9.339, 1.837], [0.519, 5.232, 4.849], [5.414, 9.374, 10.077], [10.907, 6.858, 2.228], [7.512, 7.147, 10.991], [10.926, 10.067, 10.198], [8.586, 0.413, 3.391], [9.471, 0.01, 1.045], [2.79, 6.359, 5.114], [3.453, 9.159, 0.683], [9.558, 3.67, 8.55], [4.77, 5.044, 6.866], [3.483, 1.953, 7.855], [3.679, 8.835, 5.147], [5.333, 5.189, 2.875], [5.034, 7.375, 1.235], [3.32, 7.069, 10.733], [1.093, 8.062, 8.893], [10.058, 1.55, 10.066], [8.644, 6.025, 8.804], [4.714, 4.783, 0.278], [3.286, 1.537, 4.195], [0.976, 2.562, 8.66], [5.647, 7.212, 4.586], [2.177, 10.697, 2.934], [0.752, 4.121, 2.566], [7.83, 10.721, 6.458], [5.28, 3.521, 8.999], [7.42, 6.702, 2.775], [6.244, 9.729, 5.063], [10.038, 1.418, 7.394], [7.239, 2.658, 2.46], [2.341, 6.513, 7.774], [10.027, 7.31, 4.76], [1.581, 8.371, 6.49], [5.302, 0.764, 9.281], [8.115, 2.172, 4.977], [1.331, 8.195, 3.882], [8.274, 10.702, 9.721], [6.081, 6.067, 9.011], [2.985, 4.748, 9.335], [9.348, 5.147, 6.279], [10.437, 11.007, 5.364], [1.438, 1.378, 6.386], [6.949, 4.701, 4.647], [9.735, 2.96, 2.885], [6.047, 2.108, 6.97], [2.191, 1.912, 1.732], [5.807, 10.056, 7.374], [4.163, 0.397, 0.952], [7.456, 8.313, 8.627], [7.235, 4.321, 7.341], [2.152, 3.931, 6.737], [3.537, 2.494, 10.608], [4.89, 9.342, 2.966], [5.281, 2.78, 4.556], [0.899, 5.679, 10.876], [10.028, 9.257, 2.978], [2.504, 10.292, 9.469], [0.054, 6.681, 7.152], [0.518, 10.373, 7.736], [3.212, 3.904, 4.316], [0.638, 1.962, 3.666], [2.57, 5.797, 2.277], [4.617, 2.787, 1.965]], "Si": [[8.902, 10.162, 2.267], [1.01, 9.699, 9.092], [8.808, 4.834, 7.749], [2.022, 2.511, 7.398], [5.821, 4.851, 8.022], [0.138, 0.462, 6.672], [2.325, 7.97, 5.137], [9.659, 0.027, 10.48], [3.643, 1.96, 1.083], [4.069, 3.951, 10.164], [7.447, 6.916, 9.437], [10.417, 2.32, 8.698], [5.123, 8.758, 4.434], [5.045, 1.927, 8.174], [2.01, 1.224, 3.215], [8.436, 2.128, 3.318], [6.45, 6.015, 3.831], [10.805, 7.898, 3.443], [10.559, 6.104, 5.729]], "Ti": [[4.114, 10.572, 10.241], [2.047, 6.328, 9.691], [6.783, 9.943, 8.931]]}}, "structure_relaxed_by_dft": {"cubic_cell_side_angstrom": 11.035, "positions_angstrom": {"Al": [[4.235, 5.75, 1.624], [6.69, 3.209, 5.693], [3.065, 5.366, 6.61], [6.947, 7.762, 1.467], [8.797, 0.466, 5.311], [2.001, 5.068, 3.912], [5.81, 3.455, 2.971], [0.873, 5.637, 1.56], [3.587, 10.111, 2.157]], "B": [[3.873, 2.751, 4.401], [4.004, 7.93, 0.467], [0.061, 3.048, 3.045], [6.595, 10.175, 6.285], [1.214, 7.429, 7.456]], "O": [[7.584, 9.349, 1.857], [0.52, 5.233, 4.841], [5.417, 9.36, 10.093], [10.899, 6.856, 2.22], [7.504, 7.178, 10.977], [10.911, 10.046, 10.208], [8.588, 0.419, 3.407], [9.451, 0.022, 1.052], [2.789, 6.354, 5.105], [3.441, 9.145, 0.69], [9.571, 3.673, 8.532], [4.768, 5.026, 6.861], [3.49, 1.953, 7.838], [3.676, 8.834, 5.142], [5.343, 5.181, 2.869], [5.033, 7.361, 1.227], [3.34, 7.091, 10.665], [1.091, 8.053, 8.884], [10.045, 1.537, 10.041], [8.633, 6.025, 8.799], [4.679, 4.776, 0.28], [3.294, 1.531, 4.212], [0.987, 2.548, 8.644], [5.638, 7.203, 4.582], [2.162, 10.689, 2.95], [0.763, 4.134, 2.571], [7.824, 10.716, 6.463], [5.274, 3.507, 9.001], [7.416, 6.706, 2.768], [6.236, 9.723, 5.058], [10.039, 1.418, 7.365], [7.239, 2.656, 2.468], [2.349, 6.514, 7.75], [10.023, 7.316, 4.756], [1.568, 8.366, 6.472], [5.287, 0.764, 9.293], [8.125, 2.181, 4.987], [1.335, 8.194, 3.866], [8.261, 10.673, 9.725], [6.072, 6.047, 9.017], [2.987, 4.731, 9.286], [9.331, 5.152, 6.268], [10.436, 10.981, 5.352], [1.453, 1.355, 6.376], [6.953, 4.703, 4.653], [9.74, 2.962, 2.892], [6.057, 2.105, 6.971], [2.184, 1.92, 1.756], [5.78, 10.081, 7.373], [4.132, 0.389, 0.958], [7.411, 8.295, 8.58], [7.233, 4.309, 7.344], [2.153, 3.919, 6.706], [3.513, 2.489, 10.606], [4.875, 9.325, 2.954], [5.286, 2.788, 4.565], [0.923, 5.671, 10.859], [10.019, 9.254, 2.971], [2.498, 10.282, 9.469], [0.054, 6.667, 7.149], [0.508, 10.358, 7.741], [3.213, 3.902, 4.293], [0.653, 1.985, 3.701], [2.574, 5.806, 2.271], [4.621, 2.772, 1.973]], "Si": [[8.887, 10.165, 2.278], [1.003, 9.683, 9.098], [8.805, 4.834, 7.743], [2.03, 2.502, 7.378], [5.815, 4.835, 8.021], [0.15, 0.444, 6.66], [2.325, 7.965, 5.126], [9.646, 0.019, 10.479], [3.632, 1.959, 1.093], [4.049, 3.941, 10.15], [7.43, 6.916, 9.426], [10.416, 2.313, 8.679], [5.119, 8.751, 4.427], [5.048, 1.92, 8.17], [2.008, 1.224, 3.241], [8.441, 2.131, 3.324], [6.454, 6.011, 3.829], [10.798, 7.898, 3.434], [10.549, 6.102, 5.722]], "Ti": [[4.11, 10.564, 10.24], [2.059, 6.317, 9.666], [6.77, 9.927, 8.923]]}}, "run_times": ["melt and quench on the learned potential PET-MAD-S 1.6 (with VASP's single points, to correct its pressure), 6 runs (98 to 101 atoms): 2,968 to 5,062 s each on 4 vCPUs (AMD EPYC, Intel Xeon).", "r²SCAN+rVV10 relaxation in VASP, 6 runs (98 to 101 atoms): 241 to 866 s each on 16 vCPUs (AMD EPYC, Intel Xeon).", "r²SCAN response to a field in VASP, 4 runs (98 to 101 atoms): 1,063 to 2,038 s each on 16 vCPUs (AMD EPYC, Intel Xeon).", "r²SCAN response to a field in VASP (again, by damped steps, as the Born charges had missed their sum rule), 4 runs (98 to 101 atoms): 1,653 to 2,384 s each on 16 vCPUs (AMD EPYC).", "r²SCAN+rVV10 force constants in VASP, 4 runs (98 to 101 atoms): 467 to 799 s each on 16 vCPUs (AMD EPYC).", "r²SCAN+rVV10 elastic constants in VASP, 6 runs (98 to 101 atoms): 798 to 1,429 s each on 16 vCPUs (AMD EPYC, Intel Xeon).", "HSE06 levels in VASP, 4 runs (98 to 101 atoms): 123 to 182 s each on 16 vCPUs (AMD EPYC, Intel Xeon).", "r²SCAN optical spectrum in VASP, 4 runs (98 to 101 atoms): 456 to 859 s each on 16 vCPUs (AMD EPYC)."]}